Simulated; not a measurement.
{"material": "RhGe on AlN(10-10)", "family": "contacts to nitride semiconductors", "design": {"semiconductor": "AlN", "face": "(10-10)", "contact": "RhGe"}, "name": "RhGe on AlN(10-10)", "semiconductor": "AlN", "semiconductor_face": "(10-10)", "contact": "RhGe", "contact_structure": "MnP type", "contact_space_group": "Pnma", "spin": "none, so any magnetic order is left out", "terminating_element": null, "segregated_element": null, "method": "Periodic cells of alternating semiconductor and contact, each with two interfaces and its own orientation of the contact, which takes the strain. The learned potential PET-MAD chose each cell's endings and arrangement. Our DFT code then relaxed all but the semiconductor's middle in r²SCAN (PAW, 480 eV). A barrier joins r²SCAN's Fermi level to the bulk's HSE06 band edges through the electrostatic potential in that middle, with spin–orbit coupling in the valence edge. It and the interface energy are means of the cell's two interfaces. The interface energy is against the bulk semiconductor and the strained contact, whose strain energy is the learned potential's, at the chemical potentials given, which are in the middle of any range that is left free, and against the pure element for any added atoms. That with no reservoir has each cell at the potentials that favour it least, of those that the two crystals allow. A relaxation has settled once its forces are under 0.12 eV/Å and the next step promises under 0.03 eV, or once they are under 0.35 eV/Å and two steps have gained under 0.03 eV.", "check_against_measurements": {"summary": "This method failed its comparison with measurements on such contacts. Against published electron barriers of 13 contacts on GaN and AlN, it was 1.16 eV off (root mean square), though studies of n-type and p-type layers differ by more than that among themselves. Within one study, the difference between two contacts was 1.00 eV off, which is worse than the 0.42 eV of predicting none. AlGaN₂, BN, most compounds and interface energies are unchecked. That comparison came before the search was made to favour stoichiometric faces, and a rerun of most of its cases was still worse than predicting none. The calculated gaps of GaN and AlN are 3.15 and 5.61 eV, against a measured 3.43 (Liu et al., MRS Proceedings) and 6.02 (Physical Review B 82, 075208, 2010). So these values are this method's, and aren't known to be a real contact's.", "properties": {}}, "notes": ["with one cell, the barrier is that of the arrangement found, and another search could give a different one", "every interface is clean and at 0 K; the search lets the outer 3 to 4 Å of each crystal mix, which for a reactive metal can take up most or all of the contact, as that may be only 11 Å thick", "the search is short and can miss the lowest arrangement, and the barriers have no image lowering or band bending", "the k-mesh is shifted to leave out the zone's centre, so states at a band's very edge aren't sampled; a negative barrier means that the Fermi level lies in the band, and its size is rough", "VASP supplied the band edges' small steps from the k-mesh to the true extrema, and the spin–orbit shift", "in choosing the cells, any more or less N than a stoichiometric face has was priced at whichever end of the semiconductor's range of chemical potentials favours it least"], "caution": "Some of these results are doubtful; see the notes after them.", "electron_barrier_eV": 2.6, "hole_barrier_eV": 3.01, "hse06_band_gap_eV": 5.61, "interface_energy_J_per_m2": 2.48, "interface_energy_with_no_reservoir_J_per_m2": 2.77, "values_are": "means over the cells", "cells_without_a_result": 0, "barrier_standard_error_eV": 0.27, "barrier_standard_error_is": "from the 0.27 eV by which such a contact's cells usually scatter", "chemical_potentials_against_the_elements_eV": {"Al": -1.63, "N": -1.63, "Rh": -0.56, "Ge": -0.56}, "cells": [{"contact_face": "(100)", "contact_strains_percent": [-0.2, -3.3], "area_angstrom2": 61.8, "formula": "Al72Ge34N72Rh30", "electron_barrier_eV": 2.6, "hole_barrier_eV": 3.01, "interface_energy_J_per_m2": 2.48, "k_mesh": [4, 4, 1], "largest_force_eV_per_angstrom": 0.049, "relaxation_settled": true, "thickest_mixed_layer_angstrom": 0.0, "contact_atoms": 64, "contact_atoms_over_3.6_angstrom_from_the_semiconductors": 48, "structure_from_the_learned_potential": {"lattice_angstrom": [[6.212, 0.0, 0.0], [0.0, 9.947, 0.0], [-0.745, -4.412, 40.553]], "species": ["Ge", "Ge", "Ge", "Rh", "Rh", "Rh", "Rh", "Rh", "Ge", "Rh", "Ge", "Ge", "Ge", "Ge", "Al", "Al", "N", "N", "Al", "N", "Al", "N", "N", "N", "N", "Al", "Al", "Al", "Al", "N", "Al", "N", "N", "N", "Al", "Al", "N", "Al", "N", "N", "N", "N", "Al", "Al", "Al", "Al", "Al", "N", "Al", "N", "Al", "N", "Al", "N", "Al", "N", "Al", "N", "Al", "N", "Al", "N", "Al", "N", "Al", "N", "Al", "N", "Al", "N", "Al", "N", "Al", "N", "Al", "N", "Al", "N", "Al", "N", "Al", "N", "Al", "N", "Al", "N", "Al", "N", "Al", "N", "Al", "N", "Al", "N", "Al", "N", "Al", "N", "Al", "N", "Al", "N", "Al", "N", "Al", "N", "Al", "N", "Al", "N", "Al", "N", "Al", "N", "Al", "N", "Al", "N", "Al", "N", "Al", "N", "Al", "N", "Al", "N", "Al", "Al", "Al", "Al", "N", "N", "N", "N", "N", "Al", "Al", "Al", "N", "N", "N", "Al", "Al", "N", "Al", "Al", "Al", "N", "N", "N", "N", "Al", "Al", "N", "N", "N", "Al", "Al", "Ge", "Ge", "Ge", "Ge", "Rh", "Ge", "Rh", "Rh", "Rh", "Rh", "Rh", "Ge", "Ge", "Ge", "Ge", "Ge", "Ge", "Rh", "Rh", "Rh", "Rh", "Rh", "Rh", "Ge", "Ge", "Ge", "Ge", "Ge", "Ge", "Rh", "Rh", "Rh", "Rh", "Rh", "Rh", "Ge", "Ge", "Ge", "Ge", "Ge", "Ge", "Rh", "Rh", "Rh", "Rh", "Rh", "Rh", "Ge", "Ge", "Ge"], "cartesian_positions_angstrom": [[2.462, 0.553, -15.725], [2.432, 3.949, -15.638], [2.256, 7.189, -15.553], [1.161, 2.224, -14.624], [4.644, 7.346, -14.57], [4.713, 3.692, -14.561], [0.973, 9.023, -14.474], [0.848, 5.373, -14.238], [3.304, 5.499, -13.588], [4.744, 0.418, -13.422], [3.077, 8.549, -13.206], [3.143, 2.314, -13.124], [0.153, 7.363, -12.96], [5.917, 2.491, -12.871], [6.131, 9.927, -11.296], [0.05, 5.011, -11.299], [3.094, 8.127, -11.22], [3.093, 3.029, -11.226], [3.112, 4.932, -11.194], [0.007, 8.023, -11.17], [3.199, 0.083, -11.143], [6.176, 3.123, -11.131], [1.526, 0.591, -10.418], [4.683, 5.56, -10.373], [1.573, 5.568, -10.336], [4.632, 7.45, -10.336], [1.538, 2.47, -10.314], [1.584, 7.47, -10.306], [4.636, 2.494, -10.236], [4.699, 0.619, -10.213], [1.543, 9.955, -8.535], [1.549, 3.07, -8.54], [1.557, 8.061, -8.536], [4.654, 8.036, -8.542], [1.553, 4.973, -8.513], [4.67, 4.996, -8.516], [4.648, 3.105, -8.495], [4.667, 9.932, -8.456], [3.106, 5.571, -7.639], [3.093, 0.594, -7.632], [0.008, 5.571, -7.633], [0.011, 0.596, -7.616], [0.003, 7.465, -7.625], [3.103, 7.467, -7.616], [-0.002, 2.494, -7.608], [3.097, 2.494, -7.606], [3.101, 0.012, -5.817], [3.106, 8.061, -5.838], [3.107, 4.988, -5.821], [3.103, 3.089, -5.833], [6.217, 0.01, -5.812], [6.211, 8.059, -5.842], [6.213, 4.988, -5.819], [6.213, 3.09, -5.834], [1.553, 7.475, -4.931], [1.553, 5.576, -4.931], [1.553, 2.501, -4.931], [1.553, 0.602, -4.931], [4.659, 7.475, -4.931], [4.659, 5.576, -4.931], [4.659, 2.501, -4.931], [4.659, 0.602, -4.931], [4.659, 0.014, -3.138], [4.659, 8.062, -3.138], [4.659, 4.988, -3.138], [4.659, 3.089, -3.138], [1.553, 0.014, -3.138], [1.553, 8.062, -3.138], [1.553, 4.988, -3.138], [1.553, 3.089, -3.138], [3.106, 7.475, -2.242], [3.106, 5.576, -2.242], [3.106, 2.501, -2.242], [3.106, 0.602, -2.242], [6.212, 7.475, -2.242], [6.212, 5.576, -2.242], [6.212, 2.501, -2.242], [6.212, 0.602, -2.242], [6.212, 0.014, -0.448], [6.212, 8.062, -0.448], [6.212, 4.988, -0.448], [6.212, 3.089, -0.448], [3.106, 0.014, -0.448], [3.106, 8.062, -0.448], [3.106, 4.988, -0.448], [3.106, 3.089, -0.448], [4.659, 7.475, 0.448], [4.659, 5.576, 0.448], [4.659, 2.501, 0.448], [4.659, 0.602, 0.448], [1.553, 7.475, 0.448], [1.553, 5.576, 0.448], [1.553, 2.501, 0.448], [1.553, 0.602, 0.448], [1.553, 0.014, 2.242], [1.553, 8.062, 2.242], [1.553, 4.988, 2.242], [1.553, 3.089, 2.242], [4.659, 0.014, 2.242], [4.659, 8.062, 2.242], [4.659, 4.988, 2.242], [4.659, 3.089, 2.242], [6.212, 7.475, 3.138], [6.212, 5.576, 3.138], [6.212, 2.501, 3.138], [6.212, 0.602, 3.138], [3.106, 7.475, 3.138], [3.106, 5.576, 3.138], [3.106, 2.501, 3.138], [3.106, 0.602, 3.138], [3.106, 0.014, 4.931], [3.106, 8.062, 4.931], [3.106, 4.988, 4.931], [3.106, 3.089, 4.931], [6.212, 0.014, 4.931], [6.212, 8.062, 4.931], [6.212, 4.988, 4.931], [6.212, 3.089, 4.931], [1.556, 7.476, 5.824], [1.554, 5.577, 5.837], [1.552, 2.5, 5.819], [1.553, 0.601, 5.837], [4.658, 7.472, 5.816], [4.66, 5.575, 5.838], [4.659, 2.503, 5.814], [4.657, 0.605, 5.828], [4.652, 9.955, 7.601], [1.562, 4.986, 7.616], [4.665, 4.987, 7.622], [1.551, 9.959, 7.62], [4.656, 3.094, 7.619], [4.66, 8.058, 7.623], [1.549, 3.088, 7.632], [1.562, 8.06, 7.644], [6.194, 0.606, 8.51], [6.208, 7.462, 8.498], [3.112, 2.495, 8.494], [6.196, 2.501, 8.5], [0.014, 5.566, 8.536], [3.11, 0.594, 8.529], [3.111, 5.575, 8.537], [3.124, 7.466, 8.522], [6.158, 9.95, 10.272], [6.19, 8.068, 10.3], [0.046, 4.978, 10.317], [3.108, 4.994, 10.316], [3.125, 9.934, 10.304], [3.104, 3.098, 10.307], [6.179, 3.09, 10.337], [3.16, 8.049, 10.378], [1.523, 0.593, 11.106], [1.543, 2.482, 11.116], [1.53, 7.507, 11.162], [4.695, 5.539, 11.186], [1.581, 5.612, 11.233], [4.647, 0.636, 11.218], [4.615, 2.5, 11.254], [4.738, 7.457, 11.385], [4.718, 4.696, 12.893], [1.4, 9.847, 12.883], [4.499, 0.217, 13.17], [1.641, 5.996, 13.25], [3.006, 8.188, 13.274], [1.561, 2.831, 13.535], [6.147, 7.975, 13.655], [4.008, 2.671, 14.203], [0.198, 4.599, 14.575], [0.178, 0.972, 14.566], [3.902, 6.026, 14.64], [2.508, 4.368, 15.618], [2.505, 1.152, 15.565], [2.651, 7.887, 15.696], [5.671, 6.213, 16.322], [5.513, 9.392, 16.221], [5.613, 2.754, 16.154], [3.309, 6.074, 17.42], [3.317, 9.577, 17.33], [3.344, 2.736, 17.312], [0.856, 7.922, 17.354], [0.833, 1.122, 17.416], [0.822, 4.36, 17.411], [4.684, 7.81, 18.505], [4.826, 1.176, 18.519], [4.769, 4.423, 18.466], [1.573, 6.118, 19.127], [1.658, 9.487, 19.184], [1.692, 2.767, 19.13], [3.92, 6.039, 20.227], [3.928, 9.55, 20.25], [3.933, 2.788, 20.252], [0.198, 7.831, 20.244], [0.229, 1.198, 20.35], [0.224, 4.373, 20.278], [2.542, 7.78, 21.287], [2.489, 1.181, 21.473], [2.482, 4.439, 21.375], [5.638, 6.108, 21.959], [5.613, 9.445, 22.047], [5.551, 2.813, 22.098], [3.349, 6.132, 23.098], [3.333, 9.403, 23.112], [3.295, 2.859, 23.175], [0.859, 7.758, 23.081], [0.793, 1.164, 23.251], [0.809, 4.466, 23.161], [4.824, 7.734, 24.197], [4.703, 1.13, 24.368], [4.738, 4.58, 24.327]]}, "structure_relaxed_in_r2scan": {"lattice_angstrom": [[6.212, 0.0, 0.0], [0.0, 9.947, 0.0], [-0.741, -4.406, 40.539]], "species": ["Ge", "Ge", "Ge", "Rh", "Rh", "Rh", "Rh", "Rh", "Ge", "Rh", "Ge", "Ge", "Ge", "Ge", "Al", "Al", "N", "N", "Al", "N", "Al", "N", "N", "N", "N", "Al", "Al", "Al", "Al", "N", "Al", "N", "N", "N", "Al", "Al", "N", "Al", "N", "N", "N", "N", "Al", "Al", "Al", "Al", "Al", "N", "Al", "N", "Al", "N", "Al", "N", "Al", "N", "Al", "N", "Al", "N", "Al", "N", "Al", "N", "Al", "N", "Al", "N", "Al", "N", "Al", "N", "Al", "N", "Al", "N", "Al", "N", "Al", "N", "Al", "N", "Al", "N", "Al", "N", "Al", "N", "Al", "N", "Al", "N", "Al", "N", "Al", "N", "Al", "N", "Al", "N", "Al", "N", "Al", "N", "Al", "N", "Al", "N", "Al", "N", "Al", "N", "Al", "N", "Al", "N", "Al", "N", "Al", "N", "Al", "N", "Al", "N", "Al", "N", "Al", "Al", "Al", "Al", "N", "N", "N", "N", "N", "Al", "Al", "Al", "N", "N", "N", "Al", "Al", "N", "Al", "Al", "Al", "N", "N", "N", "N", "Al", "Al", "N", "N", "N", "Al", "Al", "Ge", "Ge", "Ge", "Ge", "Rh", "Ge", "Rh", "Rh", "Rh", "Rh", "Rh", "Ge", "Ge", "Ge", "Ge", "Ge", "Ge", "Rh", "Rh", "Rh", "Rh", "Rh", "Rh", "Ge", "Ge", "Ge", "Ge", "Ge", "Ge", "Rh", "Rh", "Rh", "Rh", "Rh", "Rh", "Ge", "Ge", "Ge", "Ge", "Ge", "Ge", "Rh", "Rh", "Rh", "Rh", "Rh", "Rh", "Ge", "Ge", "Ge"], "cartesian_positions_angstrom": [[2.441, 0.559, -15.752], [2.384, 3.97, -15.655], [2.262, 7.173, -15.542], [1.182, 2.227, -14.607], [4.614, 7.341, -14.571], [4.638, 3.731, -14.612], [0.99, 9.015, -14.502], [0.793, 5.336, -14.161], [3.244, 5.514, -13.569], [4.762, 0.407, -13.392], [3.066, 8.539, -13.187], [3.156, 2.288, -13.104], [0.142, 7.393, -12.968], [5.886, 2.574, -12.91], [6.131, 9.947, -11.326], [0.062, 5.038, -11.326], [3.098, 8.154, -11.186], [3.091, 3.047, -11.206], [3.115, 4.948, -11.205], [0.007, 8.043, -11.152], [3.214, 0.103, -11.155], [6.171, 3.151, -11.131], [1.53, 0.61, -10.412], [4.69, 5.577, -10.368], [1.578, 5.582, -10.318], [4.635, 7.467, -10.344], [1.53, 2.487, -10.335], [1.584, 7.484, -10.314], [4.639, 2.505, -10.252], [4.71, 0.637, -10.195], [1.543, 9.968, -8.565], [1.546, 3.08, -8.536], [1.557, 8.072, -8.525], [4.656, 8.046, -8.526], [1.554, 4.983, -8.53], [4.674, 5.007, -8.54], [4.648, 3.116, -8.49], [4.67, 9.942, -8.47], [3.11, 5.577, -7.636], [3.092, 0.602, -7.628], [0.009, 5.578, -7.628], [0.015, 0.603, -7.61], [0.005, 7.474, -7.632], [3.103, 7.476, -7.624], [-0.003, 2.502, -7.619], [3.096, 2.502, -7.618], [3.1, 0.014, -5.832], [3.106, 8.063, -5.829], [3.107, 4.989, -5.836], [3.103, 3.09, -5.827], [6.218, 0.012, -5.825], [6.212, 8.06, -5.833], [6.212, 4.99, -5.832], [6.213, 3.092, -5.828], [1.553, 7.475, -4.931], [1.553, 5.576, -4.931], [1.553, 2.501, -4.931], [1.553, 0.602, -4.931], [4.659, 7.475, -4.931], [4.659, 5.576, -4.931], [4.659, 2.501, -4.931], [4.659, 0.602, -4.931], [4.659, 0.014, -3.138], [4.659, 8.062, -3.138], [4.659, 4.988, -3.138], [4.659, 3.089, -3.138], [1.553, 0.014, -3.138], [1.553, 8.062, -3.138], [1.553, 4.988, -3.138], [1.553, 3.089, -3.138], [3.106, 7.475, -2.242], [3.106, 5.576, -2.242], [3.106, 2.501, -2.242], [3.106, 0.602, -2.242], [6.212, 7.475, -2.242], [6.212, 5.576, -2.242], [6.212, 2.501, -2.242], [6.212, 0.602, -2.242], [6.212, 0.014, -0.448], [6.212, 8.062, -0.448], [6.212, 4.988, -0.448], [6.212, 3.089, -0.448], [3.106, 0.014, -0.448], [3.106, 8.062, -0.448], [3.106, 4.988, -0.448], [3.106, 3.089, -0.448], [4.659, 7.475, 0.448], [4.659, 5.576, 0.448], [4.659, 2.501, 0.448], [4.659, 0.602, 0.448], [1.553, 7.475, 0.448], [1.553, 5.576, 0.448], [1.553, 2.501, 0.448], [1.553, 0.602, 0.448], [1.553, 0.014, 2.242], [1.553, 8.062, 2.242], [1.553, 4.988, 2.242], [1.553, 3.089, 2.242], [4.659, 0.014, 2.242], [4.659, 8.062, 2.242], [4.659, 4.988, 2.242], [4.659, 3.089, 2.242], [6.212, 7.475, 3.138], [6.212, 5.576, 3.138], [6.212, 2.501, 3.138], [6.212, 0.602, 3.138], [3.106, 7.475, 3.138], [3.106, 5.576, 3.138], [3.106, 2.501, 3.138], [3.106, 0.602, 3.138], [3.106, 0.014, 4.931], [3.106, 8.062, 4.931], [3.106, 4.988, 4.931], [3.106, 3.089, 4.931], [6.212, 0.014, 4.931], [6.212, 8.062, 4.931], [6.212, 4.988, 4.931], [6.212, 3.089, 4.931], [1.558, 7.477, 5.836], [1.555, 5.576, 5.83], [1.551, 2.5, 5.833], [1.553, 0.6, 5.835], [4.656, 7.472, 5.825], [4.659, 5.574, 5.832], [4.658, 2.502, 5.825], [4.657, 0.604, 5.825], [4.651, 9.958, 7.615], [1.563, 4.988, 7.624], [4.661, 4.988, 7.631], [1.549, 9.96, 7.634], [4.652, 3.093, 7.614], [4.655, 8.06, 7.613], [1.547, 3.087, 7.631], [1.568, 8.061, 7.636], [6.194, 0.615, 8.509], [6.207, 7.464, 8.497], [3.109, 2.496, 8.512], [6.191, 2.507, 8.522], [0.013, 5.567, 8.52], [3.108, 0.595, 8.532], [3.11, 5.58, 8.533], [3.126, 7.474, 8.553], [6.154, 9.956, 10.291], [6.186, 8.081, 10.249], [0.05, 4.985, 10.32], [3.1, 5.004, 10.335], [3.122, 9.94, 10.335], [3.096, 3.107, 10.291], [6.173, 3.097, 10.335], [3.166, 8.059, 10.38], [1.52, 0.591, 11.117], [1.54, 2.481, 11.128], [1.51, 7.538, 11.173], [4.698, 5.542, 11.171], [1.574, 5.646, 11.213], [4.642, 0.654, 11.22], [4.6, 2.517, 11.274], [4.768, 7.457, 11.391], [4.75, 4.74, 12.911], [1.373, 9.88, 12.942], [4.503, 0.261, 13.199], [1.535, 6.012, 13.248], [2.966, 8.182, 13.293], [1.663, 2.844, 13.497], [6.177, 7.993, 13.502], [4.009, 2.772, 14.233], [0.227, 4.475, 14.596], [0.186, 1.11, 14.603], [3.911, 6.038, 14.66], [2.51, 4.4, 15.667], [2.479, 1.181, 15.569], [2.634, 7.88, 15.679], [5.677, 6.156, 16.352], [5.559, 9.471, 16.233], [5.563, 2.795, 16.243], [3.306, 6.161, 17.432], [3.317, 9.55, 17.297], [3.328, 2.724, 17.325], [0.835, 7.902, 17.353], [0.842, 1.186, 17.456], [0.84, 4.369, 17.46], [4.739, 7.834, 18.48], [4.832, 1.163, 18.483], [4.744, 4.45, 18.454], [1.6, 6.124, 19.179], [1.677, 9.489, 19.172], [1.702, 2.786, 19.176], [3.945, 6.111, 20.224], [3.948, 9.53, 20.217], [3.943, 2.777, 20.231], [0.212, 7.854, 20.26], [0.216, 1.189, 20.346], [0.206, 4.385, 20.291], [2.538, 7.814, 21.294], [2.465, 1.183, 21.407], [2.505, 4.458, 21.342], [5.644, 6.119, 21.987], [5.601, 9.463, 22.064], [5.544, 2.825, 22.101], [3.355, 6.126, 23.081], [3.324, 9.508, 23.079], [3.302, 2.799, 23.139], [0.872, 7.783, 23.087], [0.801, 1.179, 23.241], [0.836, 4.462, 23.143], [4.813, 7.779, 24.167], [4.753, 1.152, 24.373], [4.737, 4.543, 24.294]]}}], "notes_on_the_results": {"notes": ["the search could add or remove atoms at the chemical potentials given, as if from a reservoir, and the interface energy includes what that gained; had the two crystals been their only source, with pure elements left over, the same cells would give 2.77 J/m², or less if those elements reacted in turn", "the learned potential has this contact's own cell up to 4% from r²SCAN's, so its choice of cells, and the strain energy that the interface energy rests on, are less sure"]}, "run_times": ["structure search with the learned potential PET-MAD (208 atoms): 1,191 s on 16 vCPUs (AMD EPYC).", "r²SCAN relaxation in our DFT code (208 atoms): 268 s on 16 vCPUs (AMD EPYC).", "r²SCAN single point in our DFT code (208 atoms): 922 s on 16 vCPUs (AMD EPYC)."]}